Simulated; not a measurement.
{"step": "PCH3* → CH3* + P*", "face": "Cu(111)", "about": "Part of a network of reactions for the thermal atomic layer deposition of Cu on itself. The slab was cut from the crystal at rev-vdW-DF2's lattice (a = 3.608 Å), and is 6.2 Å thick, with its lowest 50% of atoms held. In rev-vdW-DF2's tests of this slab with Cl, CO and an adatom, a finer k-mesh than the energies' moved an energy of adsorption by up to 0.02 eV (1.4%), a wider cell (where the site was the same) by 0.03 eV (2.2%), and more held layers by 0.04 eV (3.0%), where the percentages are of those energies' mean size.", "method": "Plane-wave PAW DFT in our DFT code. rev-vdW-DF2 made the structures and vibrations, from starts that learned potentials proposed, and r²SCAN+rVV10, optB88-vdW and RPBE are single points on those structures. optB88-vdW is close kin to rev-vdW-DF2, so their agreement shows little, and RPBE has no dispersion, so it binds large fragments too weakly. A star marks what is adsorbed. Each fragment is alone in its cell on a clean face, where a film that grows is crowded and rough. Energies are electronic, with no zero-point energy unless they say so. The slab is Cu64, with its lowest 32 atoms held, in a cell of 0.90 nm² by 22.5 Å, with a dipole correction. Its k-mesh is 2×2 shifted for structures and 4×4 shifted for energies, which are extrapolated from a Gaussian smearing of 0.2 eV. Each energy had a search for lower electronic states. rev-vdW-DF2's also tested for a magnet, and the other methods have spin only where it found one. Wavenumbers are with the slab held still, so by the reduced mass the stretch of a bond to one of its atoms is too low, by up to about half where that atom is much the lighter. Reactants and products are each at their lowest found, and apart, from runs that aren't among those timed here. Atoms count as bonded within 1.22 times the sum of their covalent radii plus 0.1 Å, and hollows of different stacking aren't told apart.", "search": "The learned potential PET-MAD began 18 scans and 40 guesses with the bonds half made, and refined the lowest, which it also tried at 24 other places. Another learned potential climbed from 32 copies of the lowest tops. DFT tried 2 of the lowest paths, and a lower one may exist. Moves between sites and conformers are taken to be faster than the step. One calculator jumped between all these structures, which is the likely cause of any warning on its trajectory's energy.", "known_errors": ["Against 15 barriers of small molecules on Ru, Rh, Ir and NiAl, derived from measurements (three are those of functionals that match molecular beams, one of them RPBE), the mean absolute error was 0.41 eV (46% of the mean size) in rev-vdW-DF2, 0.50 (55%) in r²SCAN+rVV10, 0.35 (39%) in optB88-vdW and 0.16 (18%) in RPBE. On average rev-vdW-DF2 put the 7 from the gas 0.56 eV (77%) too low, the 5 splittings on the surface 0.29 eV (31%) too low and the 3 recombinations 0.28 eV (22%) too high. In rev-vdW-DF2, 29 differences between them of over 0.2 eV (0.87 on average) were 58% off, and 86% had the right sign. So rev-vdW-DF2 missed our pass mark (0.2 eV and 25%, with differences under 50% off and 85% right in sign). RPBE met it. Trends between faces are barely tested. No measured case had a halogen, a precursor or a large ligand, or was on Mo or a silicide.", "A random 162 steps were searched again on PET-MAD alone, about three times as hard and from another seed. In rev-vdW-DF2 its top was over 0.1 eV lower (about 14% of a typical barrier) in 24, and that much higher in 11. Only 10 of the lower ones were converged saddles that lead to the products, and those were at most 0.5 eV lower.", "As a test of the program alone, VASP made r²SCAN+rVV10 single points on the same structures for 1099 steps of smaller fragments without spin. Its barriers differed from our DFT code's by a mean 0.004 eV (0.6% of their mean size), and by at most 0.03."], "outcome": "The top is a saddle that was converged on DFT's forces, with a negative curvature along its mode. DFT relaxations from its two sides gave the structures before and after it. Those could stop at 0.05 eV/Å, so either may be a shelf and no true minimum.", "top_above_the_reactants_eV": {"rev-vdW-DF2": 1.27, "r²SCAN+rVV10": 1.37, "optB88-vdW": 1.24, "RPBE": 1.42, "range": "0.18 eV, 14% of their mean size (0.13 eV without RPBE)"}, "reaction_energy_eV": {"rev-vdW-DF2": 0.66, "r²SCAN+rVV10": 0.55, "optB88-vdW": 0.67, "RPBE": 0.9, "range": "0.35 eV, 50% of their mean size (0.12 eV without RPBE)", "signs": "agree"}, "rates": {"about": "By transition-state theory, at kT/h over the highest in free energy of the top and the two sides, with no tunnelling, diffusion or count of equivalent paths. Where two fragments meet, a constant is per site, and is to be multiplied by both coverages. The adsorbate's atoms vibrate harmonically on a rigid slab, with imaginary modes and those under 50 cm⁻¹ raised to that, which understates the entropy of what is loosely bound.", "°C": [200, 300, 400], "forward": {"rev-vdW-DF2_zero_point_change_to_the_top_eV": -0.06, "rev-vdW-DF2_prefactor_over_the_top_at_300_°C_per_s": "4.0e+12", "log10_rate_constant_per_s": {"rev-vdW-DF2": [-0.3, 2.0, 3.6], "r²SCAN+rVV10": [-1.4, 1.1, 2.9], "optB88-vdW": [0.0, 2.3, 3.8], "RPBE": [-1.8, 0.7, 2.5], "range": [1.8, 1.6, 1.3], "range_without_RPBE": [1.4, 1.2, 0.9]}}, "backward": {"rev-vdW-DF2_zero_point_change_to_the_top_eV": 0.01, "rev-vdW-DF2_prefactor_over_the_top_at_300_°C_per_s": "1.2e+13", "log10_rate_constant_per_s": {"rev-vdW-DF2": [6.5, 7.7, 8.5], "r²SCAN+rVV10": [4.3, 5.8, 6.9], "optB88-vdW": [7.0, 8.1, 8.8], "RPBE": [7.5, 8.5, 9.2], "range": [3.2, 2.7, 2.3], "range_without_RPBE": [2.7, 2.3, 1.9]}}}, "in_rev-vdW-DF2": {"apart": {"PCH3*": "P to 3 Cu", "CH3*": "C to 3 Cu", "P*": "P to 3 Cu"}, "along_the_path": {"before": {"eV_against_the_top_on_the_structures_mesh": -1.22, "parting_C1–P5_Å": 1.85, "bonded": "P to 3 Cu"}, "top": {"eV_against_the_top_on_the_structures_mesh": 0.0, "parting_C1–P5_Å": 2.57, "bonded": "C to 1 Cu; P to 3 Cu"}, "after": {"eV_against_the_top_on_the_structures_mesh": -0.54, "parting_C1–P5_Å": 4.45, "bonded": "C to 3 Cu; P to 3 Cu"}}, "at_the_top": {"bonds_to_the_slab_Å": {"C1–Cu(s)": [2.09], "P5–Cu(s)": [2.21, 2.21, 2.28]}, "own_bonds_Å": {"C1–H2": 1.09, "C1–H3": 1.11, "C1–H4": 1.09}, "bader_charge_e": -0.29, "bader_charges_e": {"C1": -0.23, "H2": 0.03, "H3": 0.01, "H4": 0.03, "P5": -0.13}, "work_function_eV": {"clean": 5.02, "with_it": 4.89}, "d_band_centre_of_the_bonded_atoms_when_clean_eV": -2.44, "largest_move_of_a_slab_atom_Å": 0.35, "wavenumbers_cm-1": "189i 64 118 149 220 311 343 577 696 1105 1372 1377 2864 3013 3082", "structure_Å": "C1 0.00 0.00 2.34; H2 -0.23 -0.91 2.90; H3 -0.94 0.55 2.16; H4 0.68 0.65 2.90; P5 2.15 -1.24 1.66; Cu(s) 0.53 -0.31 0.34; Cu(s) 1.82 -2.66 0.00; Cu(s) 3.21 -0.25 0.00"}}, "run_times": ["a search for a fragment's poses with the learned potential PET-MAD (69 atoms): 288 s on 16 vCPUs (Intel Xeon).", "a search for a step's saddles with the learned potential PET-MAD (69 atoms): 1,547 s on 16 vCPUs (Intel Xeon).", "rev-vdW-DF2 search for a saddle and its ends in our DFT code, with the learned potential PET-MAD choosing the steps, 2 runs (69 atoms): 785 to 814 s each on 16 vCPUs (Intel Xeon).", "rev-vdW-DF2 relaxation of a slab in our DFT code (64 atoms): 33 s on 16 vCPUs (AMD EPYC).", "rev-vdW-DF2 single point on a slab in our DFT code, with a search for lower electronic states, 3 runs (64 to 69 atoms): 61 to 587 s each on 16 vCPUs (AMD EPYC, Intel Xeon).", "r²SCAN+rVV10 single point on a slab in our DFT code, with a search for lower electronic states, 2 runs (64 to 69 atoms): 156 to 401 s each on 16 vCPUs (AMD EPYC, Intel Xeon).", "optB88-vdW single point on a slab in our DFT code, with a search for lower electronic states, 2 runs (64 to 69 atoms): 51 to 82 s each on 16 vCPUs (AMD EPYC, Intel Xeon).", "RPBE single point on a slab in our DFT code, with a search for lower electronic states, 2 runs (64 to 69 atoms): 42 to 53 s each on 16 vCPUs (AMD EPYC).", "searches for saddles and their ends with a learned potential, and not DFT (69 atoms): 26 s on one shared H100.", "rev-vdW-DF2 force constants of an adsorbate by finite differences in our DFT code (69 atoms): 425 s on 16 vCPUs (AMD EPYC)."]}